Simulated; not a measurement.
{"formula": "ZnRhF7", "space_group": "Imma", "property": "lattice thermal conductivity", "of": {"temperature_K": 600}, "method": {"name": "the phonons' Boltzmann equation with three-phonon, four-phonon and isotope scattering but none by spins, and wave-like tunnelling between branches, on forces from r²SCAN", "program": "The DFT code, phono3py 4.13 and FourPhonon 1.3, with our own scripts for the force constants", "known_error": "In our tests near 300 K, some in PBEsol, crystals that were too anharmonic for this method or had imaginary modes came out at 0.3 to 4 times the measured value."}, "notes": ["The crystal is taken as perfectly ordered, and any mixing of its elements on one kind of site, as in a solid solution, would usually lower the conductivity, and greatly if their masses differ widely.", "The forces are those of the antiferromagnetic state that was calculated, at 0 K. Heat that the spins carry is left out, and so is their scattering of phonons. That scattering would lower the lattice's part, above all where the spins are disordered. In our test at 300 K, MnF₂, MnO and MnTe, and NiO and Fe₂O₃ with a U, came out at 0.7 to 1.4 times their measured conductivities, but Cr₂O₃ at 3.4 times.", "An element's sites are numbered in the order in which the structure lists them.", "Wavevectors q are in the reciprocal axes of the conventional cell.", "The remaining notes are on the crystal's structure and ground state.", "r²SCAN can choose the wrong magnetic order, or give one to a crystal that really has none."], "caution": "Some of these results are doubtful; see the notes after them.", "structure": {"cell": {"a": 7.184, "b": 11.175, "c": 6.525}, "sites": [["Zn", "4c", 0.25, 0.25, 0.25], ["Rh", "4a", 0, 0, 0], ["F", "4e", 0, 0.25, 0.3416], ["F", "8h", 0, -0.0271, 0.2739], ["F", "16j", 0.1882, 0.1185, 1.0336]], "relaxed_in": "r²SCAN", "starting_structure": "a calculated one from the Open Quantum Materials Database"}, "values": {"conductivity_W_per_m_K": null}, "ground_state": {"method": "r²SCAN", "program": "dft", "energy_above_hull_meV_per_atom": 0, "magnetic_order": "antiferromagnetic", "kind_of_order_is_decided_in_this_method": false}, "notes_on_the_results": {"notes": ["Those differ slightly, which adds to the error of any difference between the runs, and can by itself fail a check.", "The conductivity isn't settled, since at 600 K the calculated widths of its phonons are on average 21.7% of their frequencies, counting none as over 100%, and we trust this perturbation theory only up to 8%. Without four-phonon scattering, whose calculated rates are unsure once they are so high, the mean width would be 6.5%. The fitted force constants give no imaginary phonon.", "The solution itself came to 0.78 W/(m K), as a mean over directions. That and the figures below may be far off, and count as no values. In our tests, crystals that were too anharmonic mostly came out at 0.4 to 0.9 times their measured conductivities, but CuI at 4 times. The force constants were fitted to the forces in 38 randomly displaced supercells, with Born charges found by perturbation theory with PBEsol+U, on the crystal as relaxed in that, with a U of 3.5 eV on Rh.", "By direction, the solution came to 0.86 W/(m K) along a, 0.76 along b and 0.73 along c.", "The heat capacity is 2.69 MJ/(m³ K). In displacements as large as classical thermal motion's, the cubic forces are 25% of the harmonic ones. The strongest bonds set that figure, which says little of a loosely held atom. Over all the modes, most of which carry little heat, the phonons' widths are on average 21.7% of their frequencies, and would be 6.5% without four-phonon scattering. Four-phonon collisions make 49% of the scattering of those that carry the heat.", "Half of the heat is carried by phonons below 74 cm⁻¹, and nine tenths below 531, in a spectrum that reaches 743 and whose widest gap runs from 374 to 461. Half is carried by free paths of over 0.50 nm, in modes that hold 4.1% of the heat capacity. Half is carried by phonons that are faster than 1.7 km/s, and half by those that live longer than 0.32 ps. These medians follow whichever modes still carry the heat, so more scattering can raise them.", "By frequency, in steps of 100 cm⁻¹ from zero, the shares of the heat are 52, 14, 8, 8, 5 and 9%, with 5% above 600. By branch, counted from the lowest at each wavevector, the first 6 carry 12, 22, 13, 2, 0 and 0%, and the other 48 together 51%.", "These are the 8 modes with the largest shares of the heat on this mesh of 490 wavevectors, each with its number of equivalent wavevectors, its frequency, speed and lifetime, and their joint share: branch 2 at q = (0, 1/5, 0), ×2, 15 cm⁻¹, 2.5 km/s, 8.3 ps, 2.5%; branch 2 at q = (1/7, 1/5, 0), ×4, 21 cm⁻¹, 2.3 km/s, 4.9 ps, 2.3%; branch 2 at q = (1/7, 0, 0), ×2, 16 cm⁻¹, 2.3 km/s, 7.4 ps, 2.2%; branch 2 at q = (1/7, 1/5, 1/7), ×8, 26 cm⁻¹, 2.1 km/s, 2.6 ps, 1.9%; branch 3 at q = (1/7, 0, 1/7), ×4, 35 cm⁻¹, 3.7 km/s, 1.4 ps, 1.9%; branch 3 at q = (0, 1/5, 1/7), ×4, 29 cm⁻¹, 3.1 km/s, 1.8 ps, 1.8%; branch 1 at q = (1/7, 0, 1/7), ×4, 14 cm⁻¹, 1.7 km/s, 5.6 ps, 1.6%; branch 1 at q = (0, 0, 1/7), ×2, 12 cm⁻¹, 1.5 km/s, 10 ps, 1.5%. The modes nearest Γ also stand for the longer waves that the mesh misses, so their shares, and those of the lowest frequencies, depend on the mesh. The four-phonon rates are sampled at random, so the lifetime and share of a mode that is scattered mostly that way can be far off.", "It would be 49% higher without four-phonon scattering, the same with one isotope of each element, and the same by relaxation times, which treat every collision as resisting the flow. Tunnelling between modes gives 72% of it, or 0.57 W/(m K), which is left out of the shares of the heat above. Our own correction for the longest sound waves, which phono3py's mesh samples poorly, gives 3% of the conductivity. In grains of 100 nm, whose walls scatter every phonon, it is 0.78 W/(m K), or 100% as much. That includes 0.57 W/(m K) of tunnelling, which was calculated again with the walls' scattering added to the modes' widths. Of the heat in those grains, tunnelling aside, half is carried below 96 cm⁻¹ and nine tenths below 532, and the lowest three branches carry 45%. With tunnelling, the conductivity within such a grain is 0.85 W/(m K) along a, 0.75 along b and 0.73 along c. Tunnelling isn't calculated again for the mean values without four-phonon scattering and with one isotope of each element, but is held at 0.57 W/(m K).", "By the fitted force constants, the lowest optical mode at Γ is 55 cm⁻¹, with 46% of its kinetic energy on F (24% on F3 and 16% on F2), 44% on Rh and 10% on Zn; and the lowest mode of the waves that double the cell, at q = (0, 1/2, 1/2), is 24 cm⁻¹, with 49% of its kinetic energy on F (24% on F3 and 15% on F2), 31% on Zn and 20% on Rh. Under 40 cm⁻¹ the fit can be off by tens of cm⁻¹, and can hide a weak instability. A mode can be low because its atoms are heavy, so these shares needn't show which atom is held most loosely.", "At 600 K its phonons are strongly damped. Heat then also shifts their frequencies, which is left out, and can change the value by a third or more.", "A separate calculation of its harmonic spectrum, by frozen waves, found no imaginary mode at its own wavevectors.", "The remaining notes are on the crystal's structure and ground state.", "The crystal's relaxation moved far from the starting structure.", "The magnetic order is undecided, since the lowest states are too close to rank with confidence.", "The gap depends on the order: in r²SCAN and on the same k-points, another state, with a net moment of 2.0 μB per formula unit, has a gap that is 0.14 eV narrower.", "Without a U, the gap in r²SCAN of a compound with moments on an open d shell can be several times too narrow.", "The ground state leaves out spin–orbit coupling, which is strong on Rh, and can change or remove the moments, and with them the order and any gap."]}, "run_times": {"this_property": ["Drawing of randomly displaced supercells: 3 s on 4 vCPUs (Intel Xeon).", "r²SCAN single point, 42 runs (spin-polarised): from 40 s (108 atoms, 6 k-points) to 7.1 min (180 atoms, 4 k-points) on 16 vCPUs, summing to 1.8 h.", "r²SCAN single point (180 atoms, 2×2×2 k-mesh, spin-polarised): 11 min on 32 vCPUs (AMD EPYC).", "r²SCAN single point (180 atoms, 3 k-points, spin-polarised): 11 min on 16 vCPUs (AMD EPYC).", "PBEsol+U single point, 2 runs (36 atoms, 18 k-points, spin-polarised): 21 s each on 4 vCPUs (Intel Xeon).", "PBEsol+U single point, 2 runs (36 atoms, spin-polarised): 19 s (64 k-points) and 22 s (72 k-points) on 16 vCPUs (Intel Xeon).", "PBEsol+U search for the lowest filling of the orbitals (36 atoms, 8 k-points, spin-polarised, light settings): 1.9 min on 4 vCPUs (Intel Xeon).", "PBEsol+U relaxation, 2 runs (36 atoms, 36 k-points, spin-polarised): 18 s (2 steps) and 53 s (10 steps) on 16 vCPUs.", "PBEsol+U single point with band energies, 2 runs (36 atoms, 72 k-points, spin-polarised): 27 s (bands at 18 k-points) and 35 s (bands at 48 k-points) on 16 vCPUs (Intel Xeon).", "PBEsol+U DFPT permittivity and Born charges with their ground state (36 atoms, 72 k-points, further k-points of its own for the field's response, spin-polarised): 2.8 min on 16 vCPUs (Intel Xeon).", "phono3py and FourPhonon, phonon Boltzmann transport with three-phonon scattering and randomly sampled four-phonon processes, after a fit of force constants to given forces (18 atoms, 490 three-phonon q-points): 4.7 min on 16 vCPUs (Intel Xeon).", "Together these used 41 vCPU-hours."]}}